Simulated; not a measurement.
{"formula": "Rb2TlCdF6", "space_group": "I4/m", "property": "relaxed structure and formation energy", "method": {"name": "r²SCAN", "program": "our DFT code", "known_error": "On oxides and halides in our tests, it missed measured formation enthalpies by 0.07 eV per atom and volumes by 1% on average. Its competing phases and elements may have used any of our builds. Put on one zero, their energies agreed within 0.13 meV per atom in nine of ten, but about one magnetic run in fifty ended in another state."}, "notes": ["A learned potential took the relaxation's first steps, and DFT finished it. No distortion of lower symmetry was looked for, except any that an order of spins or orbitals brings, so the crystal may be unstable against one.", "The values with spin–orbit coupling rest on a further run, with no atom moved. All the others leave it out. In our tests on six compounds, our DFT code and VASP differed by 0.01 eV per atom on average in the coupling's effect on the formation energy.", "The hull is built from a list of measured and predicted phases of these elements, in the same method. Most of those were relaxed by a learned potential and then loosely by DFT, which in a few left the potential's cell as it was.", "Without spin–orbit coupling, which lowers free atoms of Tl, Pb, Bi and Po, the cohesive energy is too high.", "The states at the Fermi level are averaged over about 0.1 eV.", "A label such as F1 counts that element's sites, in the structure's order.", "The formation energy is relative to bcc Rb, hcp Tl, hcp Cd and F₂ molecules.", "Our list of phases has no other structure of this formula, so none was compared."], "caution": "Some of these results are doubtful; see the notes after them.", "structure": {"cell": {"a": 6.334, "c": 9.168}, "sites": [["Rb", "4d", 0, 0.5, 0.25], ["Tl", "2a", 0, 0, 0], ["Cd", "2b", 0, 0, 0.5], ["F", "4e", 0, 0, 0.258], ["F", "8h", 0.2076, 0.3093, 0]], "relaxed_in": "r²SCAN", "before_relaxation": {"source": "a calculated one from the Open Quantum Materials Database", "space_group": "P-1", "cell": {"a": 6.194, "b": 6.21, "c": 6.287, "alpha": 89.57, "beta": 61.28, "gamma": 60.29}, "sites": [["Rb", "2i", 0.497, 0.7518, 0.2575], ["Tl", "1a", 0, 0, 0], ["Cd", "1g", 0, 0.5, 0.5], ["F", "2i", 0.0067, 0.7951, 0.6853], ["F", "2i", 0.0672, 0.6556, 0.173], ["F", "2i", 0.4875, 0.2166, 0.2951]]}}, "values": {"formation_energy_eV_per_atom": -2.493, "energy_above_hull_meV_per_atom": 79, "cohesive_energy_eV_per_atom": 3.49, "band_gap_eV": 0.0, "states_at_fermi_level_per_eV_per_atom": 0.25, "unenhanced_sommerfeld_coefficient_mJ_per_K2_per_mol_of_atoms": 0.58, "density_g_per_cm3": 5.43, "volume_Å3_per_atom": 18.39, "magnetic_order": "none", "formation_energy_with_spin_orbit_eV_per_atom": -2.476, "band_gap_with_spin_orbit_eV": 0.0, "states_at_fermi_level_with_spin_orbit_per_eV_per_atom": 0.25, "dimensions_of_bonding": 3, "is_polar": false, "nearest_neighbours_Å": {"Cd–F": 2.21, "Tl–F": 2.36, "Rb–F": 2.91}, "neighbours": {"Rb": "12 F (4 at 2.91, 4 at 3.17 and 4 at 3.54 Å) [distorted RbF₁₂ cuboctahedron]", "Tl": "6 F (4 at 2.36 and 2 at 2.37 Å) [TlF₆ octahedron]", "Cd": "6 F (4 at 2.21 and 2 at 2.22 Å) [CdF₆ octahedron]", "F1": "1 Cd at 2.22 Å, 1 Tl at 2.37 Å (Cd–F–Tl 180°) and 4 Rb at 3.17 Å", "F2": "1 Cd at 2.21 Å, 1 Tl at 2.36 Å (Cd–F–Tl 157°) and 4 Rb (2 at 2.91 and 2 at 3.54 Å)"}, "shortest_distances_of_other_pairs_Å": {"Rb–Tl": 3.91, "Rb–Cd": 3.91}, "lowest_mixture_of_other_formulas": [{"formula": "RbCdF3", "space_group": "Pm-3m", "share_of_atoms": 0.5, "formation_energy_eV_per_atom": -2.712, "structure_is_from": "the Materials Project"}, {"formula": "Rb2TlF5", "space_group": "Pnma", "share_of_atoms": 0.4, "formation_energy_eV_per_atom": -2.572, "structure_is_from": "Alexandria"}, {"formula": "TlF", "space_group": "Pbcm", "share_of_atoms": 0.1, "formation_energy_eV_per_atom": -1.882, "structure_is_from": "the Materials Project"}], "energy_above_that_mixture_meV_per_atom": 79}, "notes_on_the_results": {"notes": ["The crystal's relaxation began in space group P-1 with 10 atoms in the primitive cell, and ended within 0.03 Å of the higher symmetry of space group I4/m.", "Through its 6 F, Tl shares corners with 6 Cd. Through its 6 F, Cd shares corners with 6 Tl. That count leaves out Rb.", "No lower state came from starting with parallel or opposed spins.", "In our runs, under 1% of the halogen-rich crystals that began from a measured structure were metals without moments. So the real crystal may distort, split its valences or take moments, and have a gap, though HSE06 seldom opened one in such a metal's own structure."]}, "run_times": {"relaxation_and_ground_state": ["The learned potential PET-MAD, first guess at the structure, which DFT may not use (10 atoms): 13 s on 4 vCPUs (AMD EPYC).", "Our DFT code, r²SCAN single point, 2 runs (10 atoms): 13 s (48 k-points, spin-polarised) and 20 s (150 k-points, light settings) on 4 vCPUs (Intel Xeon).", "Our DFT code, r²SCAN single point, 6 runs (light settings): from 8 s to 16 s (both of those: 10 atoms, 150 k-points, spin-polarised) on 16 vCPUs, summing to 73 s.", "Our DFT code, r²SCAN relaxation, 2 runs (10 atoms): 20 s (8×8×8 k-mesh, 2 steps) and 31 s (6×6×6 k-mesh, 10 steps) on 16 vCPUs (Intel Xeon).", "Our DFT code, r²SCAN single point with band energies (10 atoms, 6×6×6 k-mesh, bands at 654 k-points): 24 s on 16 vCPUs (Intel Xeon).", "Our DFT code, r²SCAN single point with density of states (10 atoms, 5×5×5 k-mesh, 10×10×10 k-mesh for the density of states): 16 s on 16 vCPUs (Intel Xeon).", "Our DFT code, r²SCAN+SOC single point with density of states (10 atoms, 5×5×5 k-mesh, 10×10×10 k-mesh for the density of states): 43 s on 16 vCPUs (Intel Xeon).", "Together these used 58 vCPU-minutes."]}}